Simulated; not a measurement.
{"formula": "CrTaO4", "space_group": "I4_1md", "property": "lattice thermal conductivity", "of": {"temperature_K": 600}, "method": {"name": "the phonons' Boltzmann equation with three-phonon, four-phonon and isotope scattering but none by spins, and wave-like tunnelling between branches, on forces from r²SCAN+U", "program": "The DFT code, phono3py 4.13 and FourPhonon 1.3, with our own scripts for the force constants", "known_error": "In our test of r²SCAN near 300 K on 44 crystals that are bonded in three dimensions, it lay typically 13% above single crystals' measured values and 50% above polycrystals', and one in ten was off by a factor of 2. None of those was a metal or a magnet, or held hydrogen."}, "notes": ["The crystal is taken as perfectly ordered, and any mixing of its elements on one kind of site, as in a solid solution, would usually lower the conductivity, and greatly if their masses differ widely.", "The conductivity is a mean over directions, for the perfect lattice as it is at 0 K, whether or not that survives to this temperature.", "The force constants were fitted to the forces in 58 randomly displaced supercells, with Born charges found by perturbation theory with PBEsol+U, on the crystal as relaxed in that, with a U of 2.8 eV on Cr.", "The strongest bonds set the cubic forces' share, which says little of a loosely held atom.", "The carriers' medians are weighted by the heat that each mode carries, and that of the free path needn't be the product of the other two. These medians follow whichever modes still carry the heat, so more scattering can raise them.", "Branches are counted from the lowest at each wavevector.", "The phonons' mesh has 686 wavevectors, and a listed mode's share of the heat is that of all its equivalent wavevectors together. The modes nearest Γ also stand for the longer waves that the mesh misses, so their shares, and those of the lowest frequencies, depend on the mesh.", "Tunnelling between branches is in the conductivity, and is left out of the shares of the heat and of the medians.", "An element's sites are numbered in the order in which the structure lists them.", "The heat capacity and the diffusivity too are the vibrations' alone.", "Wavevectors q are in the reciprocal axes of the conventional cell.", "The values leave out spin–orbit coupling.", "The remaining notes are on the crystal's structure and ground state.", "In our tests on oxides, the gap in r²SCAN with a U missed measured ones by 0.5 eV on average, and was about as often too wide as too narrow.", "r²SCAN+U can choose the wrong magnetic order, or give one to a crystal that really has none."], "caution": "The crystal's structure or ground state is in some doubt; see the notes after the results.", "structure": {"cell": {"a": 6.583, "c": 6.034}, "sites": [["Cr", "4a", 0, 0, 0], ["Ta", "4a", 0, 0, 0.4897], ["O", "8b", 0, 0.1958, 0.7503], ["O", "8b", 0, 0.1982, 0.2559]], "relaxed_in": "r²SCAN+U (U = 1 eV on Cr)", "starting_structure": "a calculated one from the Materials Project"}, "values": {"conductivity_W_per_m_K": 7.0, "conductivity_by_axis_W_per_m_K": {"a": 6.7, "b": 6.7, "c": 7.8}, "isotopically_pure_conductivity_W_per_m_K": 7.0, "conductivity_in_100_nm_grains_W_per_m_K": 4.7, "conductivity_by_axis_within_one_100_nm_grain_W_per_m_K": {"a": 4.4, "b": 4.4, "c": 5.4}, "frequency_below_which_heat_is_carried_in_100_nm_grains_cm-1": {"50%": 90, "90%": 302}, "percent_of_heat_by_the_lowest_three_branches_in_100_nm_grains": 61, "lattice_thermal_diffusivity_mm2_per_s": 2.0, "isochoric_heat_capacity_MJ_per_m3_K": 3.48, "heat_carriers": {"median_free_path_nm": 34, "median_speed_km_per_s": 3.2, "median_lifetime_ps": 8.5, "percent_of_heat_capacity_that_carries_half_the_heat": 0.51}, "frequency_below_which_heat_is_carried_cm-1": {"50%": 74, "90%": 246}, "percent_of_heat_by_frequency_cm-1": {"0 to 50": 28, "50 to 100": 40, "100 to 150": 10, "150 to 200": 8, "200 to 250": 4, "250 to 300": 3, "300 to 350": 2, "over 350": 5}, "percent_of_heat_by_branch": {"1": 31, "2": 20, "3": 23, "4": 2, "5": 5, "6": 3, "7 to 36": 16}, "modes_that_carry_the_most_heat": [{"branch": 1, "at": "q = (1/7, 0, 0)", "equivalent_wavevectors": 4, "frequency_cm-1": 18, "speed_km_per_s": 2.4, "lifetime_ps": 270, "percent_of_heat": 8.0}, {"branch": 2, "at": "q = (1/7, 0, 0)", "equivalent_wavevectors": 4, "frequency_cm-1": 28, "speed_km_per_s": 3.8, "lifetime_ps": 78, "percent_of_heat": 5.5}, {"branch": 3, "at": "q = (0, 0, 1/7)", "equivalent_wavevectors": 2, "frequency_cm-1": 61, "speed_km_per_s": 7.5, "lifetime_ps": 30, "percent_of_heat": 4.8}, {"branch": 3, "at": "q = (1/7, 0, 1/7)", "equivalent_wavevectors": 8, "frequency_cm-1": 78, "speed_km_per_s": 6.7, "lifetime_ps": 12, "percent_of_heat": 4.8}, {"branch": 1, "at": "q = (1/7, 0, 1/7)", "equivalent_wavevectors": 8, "frequency_cm-1": 34, "speed_km_per_s": 3.1, "lifetime_ps": 37, "percent_of_heat": 3.3}, {"branch": 3, "at": "q = (1/7, 1/7, 1/7)", "equivalent_wavevectors": 8, "frequency_cm-1": 87, "speed_km_per_s": 6.2, "lifetime_ps": 9.7, "percent_of_heat": 3.0}, {"branch": 3, "at": "q = (1/7, 0, 0)", "equivalent_wavevectors": 4, "frequency_cm-1": 57, "speed_km_per_s": 7.4, "lifetime_ps": 9.4, "percent_of_heat": 2.6}, {"branch": 2, "at": "q = (1/7, 0, 1/7)", "equivalent_wavevectors": 8, "frequency_cm-1": 47, "speed_km_per_s": 4.0, "lifetime_ps": 17, "percent_of_heat": 2.4}], "heat_capacity_weighted_anharmonic_linewidth_percent_of_frequency": 2.9, "cubic_forces_at_classical_thermal_displacements_percent_of_harmonic": 19, "four_phonon_percent_of_heat_carrying_phonons_scattering": 8, "tunnelling_percent_of_conductivity": 8}, "ground_state": {"method": "r²SCAN+U", "program": "dft", "energy_above_hull_meV_per_atom": 0, "magnetic_order": "antiferromagnetic"}, "notes_on_the_results": {"notes": ["The forces are those of the antiferromagnetic state that was calculated, at 0 K. Its spins then have less symmetry than the crystal, so the fit averages the force constants over their domains, and misses the harmonic forces by 1.5%. Heat that the spins carry is left out, and so is their scattering of phonons. That scattering would lower the lattice's part, above all where the spins are disordered. In our test at 300 K, MnF₂, MnO and MnTe, and NiO and Fe₂O₃ with a U, came out at 0.7 to 1.4 times their measured conductivities, but Cr₂O₃ at 3.4 times.", "The conductivity would be 8% higher without four-phonon scattering, and 1% higher in the relaxation-time approximation.", "Our own correction for the longest sound waves, which phono3py's mesh samples poorly, gives 15% of the conductivity.", "The grains' walls are taken to scatter every phonon. The conductivity in grains includes 0.59 W/(m K) of tunnelling, which was calculated again with the walls' scattering added to the modes' widths. The values by axis within one grain include tunnelling.", "Tunnelling isn't calculated again for the mean values without four-phonon scattering and with one isotope of each element, but is held at 0.59 W/(m K).", "By the fitted force constants, the lowest optical mode at Γ is 112 cm⁻¹, moving the atoms mostly perpendicular to c, with 50% of its kinetic energy on Ta, 27% on O (20% on O2) and 24% on Cr; and the lowest mode of the waves that double the cell, at q = (1/2, 0, 1/2), is 66 cm⁻¹, moving the atoms mostly perpendicular to c, with 91% of its kinetic energy on Ta. A mode can be low because its atoms are heavy, so these shares needn't show which atom is held most loosely.", "A separate calculation of its harmonic spectrum, by frozen waves, found no imaginary mode at its own wavevectors.", "The remaining notes are on the crystal's structure and ground state.", "Only estimates put some other structures of this formula higher, so one may still be lower. They rest partly on a stored DFT result in the DFT code's r²SCAN+U+rVV10, shifted by a fit to the scale of the DFT code's r²SCAN+U, and partly on a structure that a learned potential relaxed, and DFT didn't."]}, "run_times": {"this_property": ["Drawing of randomly displaced supercells: 3 s on 4 vCPUs (AMD EPYC).", "r²SCAN+U single point, 62 runs (spin-polarised): from 10 s (72 atoms, 4 k-points) to 87 s (120 atoms, 2×2×2 k-mesh) on 16 vCPUs (AMD EPYC), summing to 37 min.", "PBEsol+U single point (24 atoms, 32 k-points, spin-polarised): 14 s on 4 vCPUs (AMD EPYC).", "PBEsol+U single point (24 atoms, 144 k-points, spin-polarised): 16 s on 16 vCPUs (AMD EPYC).", "PBEsol+U relaxation (24 atoms, 32 k-points, spin-polarised, 5 steps): 12 s on 16 vCPUs (AMD EPYC).", "PBEsol+U single point with band energies, 3 runs (24 atoms, 144 k-points, spin-polarised): from 26 s (bands at 17 k-points) to 42 s (bands at 88 k-points) on 16 vCPUs (AMD EPYC), summing to 94 s.", "PBEsol+U DFPT permittivity and Born charges with their ground state (24 atoms, 63 k-points, further k-points of its own for the field's response, spin-polarised): 64 s on 16 vCPUs (AMD EPYC).", "phono3py and FourPhonon, phonon Boltzmann transport with three-phonon scattering and randomly sampled four-phonon processes, after a fit of force constants to given forces (12 atoms, 686 three-phonon q-points): 4.7 min on 16 vCPUs (AMD EPYC).", "Together these used 12 vCPU-hours."]}}